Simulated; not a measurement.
{"formula": "Y2FeAl3", "space_group": "R-3m", "property": "electric field gradients and quadrupole couplings", "method": {"name": "r²SCAN", "program": "dft", "known_error": "In our tests on 74 crystals, none a known magnet or with a U, 83 quadrupole couplings lay typically 10% from the measured ones, but small ones can be far off, and in four salts with nearly degenerate d orbitals Fe's Mössbauer splittings were mostly 1.6 to 3 times too large."}, "notes": ["The gradients are for atoms at rest. Vzz is the tensor's principal value of largest size. A coupling is the size of eQVzz/h, for the isotope's tabulated quadrupole moment Q (Stone, IAEA, INDC(NDS)-0833, 2021).", "The gradients are those of the magnetic state, whose order, uneven filling of the orbitals or slight distortion can give a site a gradient or an asymmetry that the structure's symmetry forbids. Where it makes a site's atoms differ, the largest is given. An NQR line leaves out the hyperfine field of that order, which would split it.", "The remaining notes are on the crystal's structure and ground state.", "r²SCAN puts the magnetic metals Cr, Fe and Co too low in energy beside many of their compounds, so one that has been made can seem unstable, most of all where that element is among its competing phases.", "r²SCAN can give a metal moments that are too large, or that the real one lacks, and can choose the wrong order."], "caution": "Some of these results are doubtful; see the notes after them.", "structure": {"cell": {"a": 5.544, "c": 13.146}, "sites": [["Y", "6c", 0, 0, 0.3741], ["Fe", "3a", 0, 0, 0], ["Al", "9d", 0.5, 0, 0.5]], "relaxed_in": "r²SCAN", "starting_structure": "a calculated one from the Materials Project"}, "values": {"sites": {"Y": {"Vzz_1e21_V_per_m2": 4.53, "asymmetry": 0.0}, "Fe": {"Vzz_1e21_V_per_m2": -0.37, "asymmetry": 0.0}, "Al": {"Vzz_1e21_V_per_m2": -1.58, "asymmetry": 0.72, "Vzz_axis": "along c", "isotope": "27Al", "quadrupole_coupling_size_MHz": 5.6, "highest_NQR_line_MHz": 1.55}}}, "ground_state": {"method": "r²SCAN", "program": "dft", "energy_above_hull_meV_per_atom": 25, "magnetic_order": "ferromagnetic"}, "notes_on_the_results": {"notes": ["By Löwdin's projections, Al's p orbital along the axis of Vzz holds 0.97 electrons, and the two across it 0.77 each on average. These counts move charge from anions to cations, so they compare only between sites with like neighbours, and to about 0.03 electron. In our tests such counts followed large changes of a gradient, but not always those of about 10%.", "At Y and Fe, a coarser mesh of k-points may change the gradient by up to a quarter, or by 0.04 × 10²¹ V/m² where it is small.", "The remaining notes are on the crystal's structure and ground state.", "Another structure of this formula, one from Alexandria in space group P6_3/mmc, lies 12 meV per atom below the crystal."]}, "run_times": {"this_property": ["r²SCAN single point with electric field gradients, 2 runs (6 atoms, spin-polarised): 41 s (12×12×12 k-mesh) and 47 s (15×15×15 k-mesh) on 16 vCPUs (Intel Xeon).", "r²SCAN single point (6 atoms, 784 k-points, spin-polarised): 60 s on 4 vCPUs (Intel Xeon).", "Together these used 27 vCPU-minutes."]}}